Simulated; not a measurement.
{"formula": "Fe2SiO4", "space_group": "R-3", "property": "altermagnetism and spin splitting", "method": {"name": "r²SCAN+U (U = 2.5 eV on Fe)", "program": "dft", "known_error": "Its classing of a given order agreed with a second analysis for all 137 antiferromagnets in our tests, so it is as sure as the calculated order and structure."}, "notes": ["These values belong to the calculated collinear order, which may well not be the real one, and another order would have others.", "The remaining notes are on the crystal's structure and ground state.", "The measured crystal that matches it was made under high pressure, and may be only metastable at normal pressure.", "A real form can lie above another if it is made at high pressure or temperature. DFT can also misrank two forms, as r²SCAN puts rutile above anatase, and hcp Co above bcc.", "In our tests on oxides, the gap in r²SCAN with a U missed measured ones by 0.5 eV on average, and was about as often too wide as too narrow.", "r²SCAN+U can choose the wrong magnetic order, or give one to a crystal that really has none.", "With a U, an order of the d orbitals can distort a crystal far more than it really does."], "caution": "The crystal's structure or ground state is in some doubt; see the notes after the results.", "values": {"is_altermagnet": false, "largest_spin_moment_within_a_sphere_μB": 3.5}, "measured": ["Measured on Fe2SiO4 (olivine, Pnma): ordered moment 3.9 μB (for Fe, Fe II site, neutron diffraction).", "Measured on Fe2SiO4 (fayalite, Pnma): ordered moment 4 μB (for Fe, 10 K, M2 site, neutron diffraction).", "Measured on Fe2SiO4 (fayalite, Pnma): ordered moment 3.83 μB (for Fe, 35 K, M2 site, neutron diffraction)."], "structure": {"cell": {"a": 5.819, "c": 14.362}, "sites": [["Fe", "3a", 0, 0, 0], ["Fe", "9d", 0.5, 0, 0.5], ["Si", "6c", 0, 0, 0.375], ["O", "6c", 0, 0, 0.2604], ["O", "18f", 0.0243, 0.5063, 0.2529]], "relaxed_in": "r²SCAN+U (U = 2.5 eV on Fe)", "starting_structure": "a measured one from the Crystallography Open Database"}, "ground_state": {"method": "r²SCAN+U", "program": "dft", "energy_above_hull_meV_per_atom": 16, "magnetic_order": "antiferromagnetic"}, "notes_on_the_results": {"notes": ["In the calculated order, spins are opposed in all of the Fe1–Fe2 pairs at 2.91 Å and in none at 2.93 Å. An element's sites are numbered as they come in the structure. The real crystal's pattern can be another.", "It isn't an altermagnet, since a translation takes one spin's atoms to the other's, which makes the two spins' bands the same at every k-point. None of the orders that were searched is one.", "The remaining notes are on the crystal's structure and ground state.", "The crystal's structure is within 0.1 Å of space group Fd-3m.", "The crystal's relaxation began in space group Fd-3m with 14 atoms in the primitive cell, and didn't keep that symmetry.", "The crystal lies 16 meV per atom above another structure of this formula, a measured one (COD 9000469) in space group Pnma.", "The lowest calculated mixture of competing phases rests on the fitted energy of Fe, with which that metal's compounds are usually off by 0.1 eV for each of its atoms, and seldom by over 0.3. Alloys and other metal-rich compounds of Fe are left out in r²SCAN+U, and one of them might lower the mixture."]}}